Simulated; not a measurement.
{"step": "CCHCC* → CHC* + C2*", "face": "Ir(100)", "about": "Part of a network of reactions for the thermal atomic layer deposition of Ir on itself. The slab was cut from the crystal at rev-vdW-DF2's lattice (a = 3.859 Å), and is 7.7 Å thick, with its lowest 60% of atoms held. In rev-vdW-DF2 its surface energy is 22% above that of the lowest face that was tried, (111). In rev-vdW-DF2's tests of this slab with Cl, CO and an adatom, a finer k-mesh than the energies' moved an energy of adsorption by up to 0.009 eV (0.5%), a wider cell (where the site was the same) by 0.02 eV (0.9%), and more held layers by 0.06 eV (3.3%), where the percentages are of those energies' mean size. This face is as it was cut. A real clean Ir(100) takes on a denser, nearly hexagonal top layer, which many adsorbates undo, and which wasn't calculated.", "method": "Plane-wave PAW DFT in our DFT code. rev-vdW-DF2 made the structures and vibrations, from starts that learned potentials proposed, and r²SCAN+rVV10, optB88-vdW and RPBE are single points on those structures. optB88-vdW is close kin to rev-vdW-DF2, so their agreement shows little, and RPBE has no dispersion, so it binds large fragments too weakly. A star marks what is adsorbed. Each fragment is alone in its cell on a clean face, where a film that grows is crowded and rough. Energies are electronic, with no zero-point energy unless they say so. The slab is Ir80, with its lowest 48 atoms held, in a cell of 1.19 nm² by 25 Å, with a dipole correction. Its k-mesh is 2×2 shifted for structures and 3×3 shifted for energies, which are extrapolated from a Gaussian smearing of 0.2 eV. Each energy had a search for lower electronic states. rev-vdW-DF2's also tested for a magnet, and the other methods have spin only where it found one. Wavenumbers are with the slab held still, so by the reduced mass the stretch of a bond to one of its atoms is too low, by up to about half where that atom is much the lighter. Reactants and products are each at their lowest found, and apart, from runs that aren't among those timed here. Atoms count as bonded within 1.22 times the sum of their covalent radii plus 0.1 Å, and hollows of different stacking aren't told apart.", "search": "The learned potential PET-MAD began 18 scans and 40 guesses with the bonds half made, and refined the lowest, which it also tried at 24 other places. Another learned potential climbed from 32 copies of the lowest tops. DFT tried 2 of the lowest paths, and a lower one may exist. Moves between sites and conformers are taken to be faster than the step. One calculator jumped between all these structures, which is the likely cause of any warning on its trajectory's energy.", "known_errors": ["Against 15 barriers of small molecules on Ru, Rh, Ir and NiAl, derived from measurements (three are those of functionals that match molecular beams, one of them RPBE), the mean absolute error was 0.41 eV (46% of the mean size) in rev-vdW-DF2, 0.50 (55%) in r²SCAN+rVV10, 0.35 (39%) in optB88-vdW and 0.16 (18%) in RPBE. On average rev-vdW-DF2 put the 7 from the gas 0.56 eV (77%) too low, the 5 splittings on the surface 0.29 eV (31%) too low and the 3 recombinations 0.28 eV (22%) too high. In rev-vdW-DF2, 29 differences between them of over 0.2 eV (0.87 on average) were 58% off, and 86% had the right sign. So rev-vdW-DF2 missed our pass mark (0.2 eV and 25%, with differences under 50% off and 85% right in sign). RPBE met it. Trends between faces are barely tested. No measured case had a halogen, a precursor or a large ligand, or was on Mo or a silicide.", "A random 162 steps were searched again on PET-MAD alone, about three times as hard and from another seed. In rev-vdW-DF2 its top was over 0.1 eV lower (about 14% of a typical barrier) in 24, and that much higher in 11. Only 10 of the lower ones were converged saddles that lead to the products, and those were at most 0.5 eV lower.", "As a test of the program alone, VASP made r²SCAN+rVV10 single points on the same structures for 1099 steps of smaller fragments without spin. Its barriers differed from our DFT code's by a mean 0.004 eV (0.6% of their mean size), and by at most 0.03."], "outcome": "The top is a saddle that was converged on DFT's forces, with a negative curvature along its mode. DFT relaxations from its two sides gave the structures before and after it. Those could stop at 0.05 eV/Å, so either may be a shelf and no true minimum.", "top_above_the_reactants_eV": {"rev-vdW-DF2": 1.47, "r²SCAN+rVV10": 1.5, "optB88-vdW": 1.43, "RPBE": 1.49, "range": "0.07 eV, 5% of their mean size (0.07 eV without RPBE)"}, "reaction_energy_eV": {"rev-vdW-DF2": 0.15, "r²SCAN+rVV10": 0.13, "optB88-vdW": 0.12, "RPBE": 0.13, "range": "0.03 eV, 23% of their mean size (0.03 eV without RPBE)", "signs": "agree"}, "rates": {"about": "By transition-state theory, at kT/h over the highest in free energy of the top and the two sides, with no tunnelling, diffusion or count of equivalent paths. Where two fragments meet, a constant is per site, and is to be multiplied by both coverages. The adsorbate's atoms vibrate harmonically on a rigid slab, with imaginary modes and those under 50 cm⁻¹ raised to that, which understates the entropy of what is loosely bound.", "°C": [200, 300, 400], "forward": {"rev-vdW-DF2_zero_point_change_to_the_top_eV": -0.09, "rev-vdW-DF2_prefactor_over_the_top_at_300_°C_per_s": "1.6e+13", "log10_rate_constant_per_s": {"rev-vdW-DF2": [-1.6, 1.1, 2.9], "r²SCAN+rVV10": [-1.9, 0.8, 2.7], "optB88-vdW": [-1.3, 1.3, 3.2], "RPBE": [-1.8, 0.9, 2.8], "range": [0.6, 0.5, 0.5], "range_without_RPBE": [0.6, 0.5, 0.5]}}, "backward": {"rev-vdW-DF2_zero_point_change_to_the_top_eV": -0.01, "rev-vdW-DF2_prefactor_over_the_top_at_300_°C_per_s": "6.4e+12", "log10_rate_constant_per_s": {"rev-vdW-DF2": [-1.1, 1.3, 3.0], "r²SCAN+rVV10": [-1.7, 0.9, 2.7], "optB88-vdW": [-1.2, 1.3, 3.0], "RPBE": [-1.6, 1.0, 2.8], "range": [0.6, 0.4, 0.3], "range_without_RPBE": [0.6, 0.4, 0.3]}}}, "in_rev-vdW-DF2": {"apart": {"CCHCC*": "C to 2 Ir (×3); C to 1 Ir", "CHC*": "C to 2 Ir (×2)", "C2*": "C to 2 Ir (×2)"}, "along_the_path": {"before": {"eV_against_the_top_on_the_structures_mesh": -1.48, "parting_C2–C3_Å": 1.44, "bonded": "C to 2 Ir (×3); C to 1 Ir"}, "top": {"eV_against_the_top_on_the_structures_mesh": 0.0, "parting_C2–C3_Å": 2.11, "bonded": "C to 2 Ir (×4)"}, "after": {"eV_against_the_top_on_the_structures_mesh": -0.5, "parting_C2–C3_Å": 2.82, "bonded": "C to 2 Ir (×4)"}}, "at_the_top": {"bonds_to_the_slab_Å": {"C1–Ir(s)": [1.97, 2.04], "C2–Ir(s)": [2.0, 2.17], "C3–Ir(s)": [2.07, 2.36], "C5–Ir(s)": [1.9, 2.01]}, "own_bonds_Å": {"C1–C2": 1.37, "C3–H4": 1.09, "C3–C5": 1.4}, "bader_charge_e": -0.91, "bader_charges_e": {"C1": -0.31, "C2": -0.28, "C3": -0.13, "H4": 0.12, "C5": -0.31}, "work_function_eV": {"clean": 5.81, "with_it": 5.58}, "d_band_centre_of_the_bonded_atoms_when_clean_eV": -2.02, "largest_move_of_a_slab_atom_Å": 0.18, "wavenumbers_cm-1": "451i 192 292 355 398 432 467 506 543 568 748 1014 1181 1261 3077", "structure_Å": "C1 0.00 0.00 1.26; C2 0.24 -1.33 1.48; C3 -0.83 -3.13 1.76; H4 -1.31 -3.11 2.74; C5 0.07 -4.11 1.31; Ir(s) 1.44 0.85 0.08; Ir(s) -1.35 0.84 0.10; Ir(s) 1.55 -1.88 0.08; Ir(s) -1.38 -1.93 0.17; Ir(s) -1.42 -4.72 0.11; Ir(s) 1.46 -4.64 0.14"}}, "run_times": ["a search for a fragment's poses with the learned potential PET-MAD (85 atoms): 472 s on 16 vCPUs (AMD EPYC).", "a search for a step's saddles with the learned potential PET-MAD (85 atoms): 897 s on 16 vCPUs (Intel Xeon).", "rev-vdW-DF2 search for a saddle and its ends in our DFT code, with the learned potential PET-MAD choosing the steps (85 atoms): 611 s on 16 vCPUs (AMD EPYC).", "rev-vdW-DF2 relaxation of a slab in our DFT code (80 atoms): 58 s on 16 vCPUs (Intel Xeon).", "rev-vdW-DF2 single point on a slab in our DFT code, with a search for lower electronic states, 3 runs (80 to 85 atoms): 29 to 1,345 s each on 16 vCPUs (AMD EPYC, Intel Xeon).", "r²SCAN+rVV10 single point on a slab in our DFT code, with a search for lower electronic states, 2 runs (80 to 85 atoms): 193 to 231 s each on 16 vCPUs (AMD EPYC).", "optB88-vdW single point on a slab in our DFT code, with a search for lower electronic states, 2 runs (80 to 85 atoms): 49 to 141 s each on 16 vCPUs (AMD EPYC, Intel Xeon).", "RPBE single point on a slab in our DFT code, with a search for lower electronic states, 2 runs (80 to 85 atoms): 56 to 224 s each on 16 vCPUs (AMD EPYC, Intel Xeon).", "searches for saddles and their ends with a learned potential, and not DFT (85 atoms): 24 s on one shared H100.", "rev-vdW-DF2 force constants of an adsorbate by finite differences in our DFT code (85 atoms): 1,160 s on 16 vCPUs (Intel Xeon)."]}